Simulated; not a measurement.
{"title": "Co-reactant's ligand exchange, on α-cristobalite SiO₂(101) with 4.9 single silanols per nm²: first SiH₂Me₂ binds at O–H and loses H as H₂; and in this step H₂O replaces the grafted group's H with OH, releasing H₂", "sort": "co-reactant's ligand exchange", "process": "Steps of this sort occur in a co-reactant's half-cycle of atomic layer deposition. These molecules and this surface are one of many combinations that were calculated for comparison, and need not be a working process.", "equation": "O–SiHMe₂* + H₂O → O–SiMe₂(OH)* + H₂", "notation": "A star marks what is bound to the surface. The atoms before a grafted atom count the surface's hydrogens that its ligands have taken, and it may be bonded to more. Me is methyl.", "surface": "α-cristobalite SiO₂(101) with 4.9 single silanols per nm², carrying the product of O–H* + SiH₂Me₂ → O–SiHMe₂* + H₂. Its Si atom is bonded to one O of the face's own", "molecules": ["SiH₂Me₂, dimethylsilane", "H₂O, water", "H₂, hydrogen"], "series": [{"series": "on several surfaces: first SiH₂Me₂ binds at X–H and loses H as H₂; and in this step H₂O replaces the grafted group's H with OH, releasing H₂", "what_changes": "the surface", "here": "α-cristobalite SiO₂(101) with 4.9 single silanols per nm²"}, {"series": "on α-cristobalite SiO₂(101) with 4.9 single silanols per nm²: first SiMe₂L₂ binds at O–H and loses L as HL; and in this step H₂O replaces the grafted group's L with OH, releasing HL", "what_changes": "the ligand L", "here": "H"}, {"series": "on α-cristobalite SiO₂(101) with 4.9 single silanols per nm²: first a precursor of Si binds at O–H and loses H as H₂; and in this step H₂O replaces the grafted group's H with OH, releasing H₂", "what_changes": "the rest of the precursor", "here": "SiH₂Me₂"}, {"series": "on α-cristobalite SiO₂(101) with 4.9 single silanols per nm²: first SiH₂Me₂ binds at O–H and loses H as H₂; and in this step H₂O replaces the grafted group's L with OH, releasing HL", "what_changes": "which ligand L reacts", "here": "H"}, {"series": "on α-cristobalite SiO₂(101) with 4.9 single silanols per nm²: first SiH₂Me₂ binds at O–H and loses H as H₂; and in this step HY replaces the grafted group's H with Y, releasing H₂", "what_changes": "the molecule HY", "here": "H₂O"}, {"series": "on α-cristobalite SiO₂(101) with 4.9 single silanols per nm²: first SiH₂Me₂ binds at O–H and loses H as H₂; and in this step H₂O replaces the grafted group's H with OH, releasing H₂, with or without a helper, whose own adsorption counts in energies from the gas", "what_changes": "the helping molecule", "here": "none"}], "method": {"slab": "The slab was cut from the bulk crystal, with two sheets of tetrahedra. Its lowest layers are held at the bulk's places, and their cut bonds are capped with H. Its top was annealed with the learned potential PET-MAD-S 1.6, and r²SCAN+rVV10 then chose among several forms. The cell has r²SCAN+rVV10's own lattice constants. For this record DFT relaxed all but the 40 held atoms of the slab's 121 (Si₃₃C₂H₂₂O₆₄), in a periodic cell of 12.86 by 12.86 Å at 99° (1.63 nm²) that is 25 Å high. Any DFT that went into making the slab beforehand, as for its lattice constants, was done in our DFT code, another plane-wave PAW code.", "dft": "Plane-wave PAW DFT in VASP 6.6.1, with a cutoff of 500 eV, the Γ point alone, Gaussian smearing of 0.01 eV and a dipole correction. Each gas is one molecule in a box, at the same cutoff. The PAW datasets are VASP's C_GW_new, H_GW, O_GW_new and Si, whose projectors are applied in real space on slabs. Structures were converged on r²SCAN+rVV10's own forces, to 0.03 eV/Å unless a doubt says otherwise, by our optimiser, in which a learned potential only chooses the next point. Each energy is then a single point from a fresh start, with its total moment held at a whole number. Where a closed shell on a slab had orbitals that polarise easily, or a narrow gap, a start with opposed moments was tried too, and a triplet if that won, if the gap was narrow or, in r²SCAN+rVV10, if one atom had filled and empty levels close together. A molecule with a small gap was tried at other total moments. Other methods began from r²SCAN+rVV10's moments, and on a slab kept an open shell's total. The lowest state is given, and that search can miss a lower one. The values in HSE06-D3(BJ), rev-vdW-DF2 and RPBE are such single points on r²SCAN+rVV10's structures, and not those methods' own minima or saddles. RPBE has no dispersion term, so can put a state that dispersion binds, as it does a large adsorbed molecule, far too high. Short launches in RPBE start each run, seed its spins, and print the charges of r²SCAN+rVV10's orbitals, which they then hold still. Their energies and forces, of which VASP can warn, aren't used.", "search": "Paths were searched with the potential PET-MAD (PET-MAD-S 1.6, learned from r²SCAN without spin), with D3(BJ) added. From 3 choices of reacting atoms it relaxed 209 poses with the bonds half made, tried to climb from 32 of them to saddles, and drove the bonds from 20 other starts, and found 51 paths, repeats included. The choices were of these sorts: at the grafted Si, with the molecule's hydrogen going straight to the H; at the grafted Si, with the molecule's proton passed on by an OH bonded to one Si. A second learned potential made 173 further searches for saddles and relaxed 200 poses of the adsorbed gas. The path that is given began as the second potential's proposal. 5 of the lowest paths were then tried in DFT. The record gives one that runs downhill from the gas if there is one, and otherwise the lowest, preferring those without side reactions. Each saddle has a negative curvature in DFT, and was followed down on both sides. A lower path, or another reaction altogether, may exist. Any barrier between the gas and the path's start wasn't searched for in DFT.", "clusters": "A value “on a cluster” is the slab's in HSE06-D3(BJ), plus the named method's less HSE06-D3(BJ)'s on C2H14O3Si2, which is cut from each structure around the reacting atoms, with H on its 4 cut bonds. A gas is its own cluster. Those runs are PySCF's, all-electron and scalar-relativistic (X2C), with density fitting and no counterpoise correction. The functionals are in x2c-TZVPPall with added diffuse functions, and the VV10 and rVV10 terms are evaluated on densities that were converged without them. CCSD(T) is on restricted Hartree–Fock orbitals in x2c-TZVPPall, with a frozen core, and without the empty natural orbitals that MP2 and HSE06 hardly fill. MP2 adds those orbitals and the step to x2c-QZVPPall with diffuse functions, without extrapolating. Whatever the cluster leaves out, such as most of a molecule's binding by dispersion, stays the hybrid's. As a test of the cut, the change from r²SCAN+rVV10 to HSE06-D3(BJ) in the barrier differs by 0.04 eV between cluster and slab, or 3% of that value. In six other cases, ωB97M-V's values on a cluster lay a mean 0.07 eV (6%) from its values on the whole slab in our DFT code, mostly binding more, and 0.19 eV (25%) for one adsorption.", "zero_point_terms": "They are harmonic, from the vibrations of 17 atoms at and around the reacting bonds, with all the others held. Each is for r²SCAN+rVV10's own states, and needn't suit a method whose value is between others. DFT's are from central differences of 0.03 Å, which soften the turning of an X–H, so that a free H₂'s or HF's reads up to about 200i cm⁻¹. "}, "known_errors": ["This sort of step missed our check against measurements. Against 4 measured apparent activation energies, of silanes with silica's OH and of water with Al–CH₃, with zero-point terms added, r²SCAN+rVV10 was off by 0.27 eV on average (31% of their mean size), and too low in 2. On the same structures the error was 0.26 eV (30%) in HSE06-D3(BJ), 0.28 eV (33%) in rev-vdW-DF2, 0.48 eV (56%) in RPBE. Of 5 differences over 0.3 eV between those cases, r²SCAN+rVV10 had the right sign in 3, and was off by 0.45 eV (55%) on average. One reference was measured in supercritical CO₂, and one is our slope through two measured rates. No barrier of a metal precursor, or on a nitride, was checked. As a rough test of energies, one molecule's ligand exchanges in r²SCAN+rVV10 released this share of a whole cycle's measured heat, which includes the film's condensation: 72% for Al₂O₃. These checks, and any counts of repeated searches, are from calculations in our DFT code, another code. On our DFT code's structures for 81 cases, VASP's barriers and energies differed from that code's by a mean 0.016 eV in r²SCAN+rVV10 (1.4% of their mean size), by 0.009 eV or less in HSE06-D3(BJ) and RPBE (under 1%), and by 0.031 eV in rev-vdW-DF2 (3%). In the 38 quickest of 64 cases that were repeated whole, r²SCAN+rVV10's values differed by a median 0.013 eV (1%). But three of those searches ended with another path or site, and had values up to fourfold, or 1.5 eV, apart.", "In 97 random steps of this kind, searched with one potential, a second search with twice the tries found a path more than 0.1 eV lower, or one with no barrier, in 16, where barriers averaged 0.9 eV. Three slower ones hadn't ended, and neither search can find a mechanism that wasn't among its routes.", "In our DFT code, a finer k-mesh moved barriers and reaction energies by under 0.01 eV on average (under 1%), and by 0.17 eV at most.", "Energies are electronic ones, extrapolated to no smearing, with no zero-point, thermal or entropy terms and no spin–orbit coupling. They hold for this slab and coverage, and the slab's size wasn't varied for this case."], "reacting_bonds": {"site_and_mechanism": "at the grafted Si, with the molecule's proton passed on by an OH bonded to one Si", "bonds_to_form": ["Si112–O122", "H123–O106", "H109–H113"], "bonds_to_break": ["O122–H123", "O106–H109", "Si112–H113"]}, "outcome": "One saddle was found on the path.", "values": [{"quantity": "barrier", "definition": "The energy of the saddle less that of the adsorbed complex. The path itself starts 0.38 eV above the latter, and no barrier between those two was calculated.", "eV": {"r²SCAN+rVV10": 1.43, "CCSD(T) on a cluster": 1.73, "HSE06-D3(BJ)": 1.52, "rev-vdW-DF2": 1.44, "RPBE": 1.63, "ωB97M-V on a cluster": 1.65}, "agreement": "The slab's 3 methods with dispersion span 0.09 eV, or 6% of r²SCAN+rVV10's value.", "zero_point_term_to_add_eV": {"r²SCAN+rVV10": -0.08}}, {"quantity": "saddle's energy from the gas", "definition": "The energy of the saddle less that of the reactants apart. It's negative where the saddle lies below the gas's level.", "eV": {"r²SCAN+rVV10": 0.72, "CCSD(T) on a cluster": 1.11, "HSE06-D3(BJ)": 0.87, "rev-vdW-DF2": 0.79, "RPBE": 1.36, "ωB97M-V on a cluster": 1.01}, "agreement": "The slab's 3 methods with dispersion agree on the sign, and span 0.15 eV, or 21% of r²SCAN+rVV10's value. RPBE, without dispersion, has the same sign as r²SCAN+rVV10.", "zero_point_term_to_add_eV": {"r²SCAN+rVV10": 0.02}}, {"quantity": "reverse barrier", "definition": "The energy of the saddle less that of the path's end.", "eV": {"r²SCAN+rVV10": 2.25, "CCSD(T) on a cluster": 2.54, "HSE06-D3(BJ)": 2.24, "rev-vdW-DF2": 2.21, "RPBE": 2.43, "ωB97M-V on a cluster": 2.45}, "agreement": "The slab's 3 methods with dispersion span 0.04 eV, or 2% of r²SCAN+rVV10's value.", "zero_point_term_to_add_eV": {"r²SCAN+rVV10": 0.07}}, {"quantity": "adsorption energy", "definition": "The energy of the adsorbed complex less that of the reactants apart. It's negative where the gas binds, before it reacts. Only places near the reacting sites were searched.", "eV": {"r²SCAN+rVV10": -0.71, "CCSD(T) on a cluster": -0.62, "HSE06-D3(BJ)": -0.65, "rev-vdW-DF2": -0.65, "RPBE": -0.27, "ωB97M-V on a cluster": -0.64}, "agreement": "The slab's 3 methods with dispersion agree on the sign, and span 0.06 eV, or 8% of r²SCAN+rVV10's value. RPBE, without dispersion, has the same sign as r²SCAN+rVV10.", "zero_point_term_to_add_eV": {"r²SCAN+rVV10": 0.1}}, {"quantity": "reaction energy", "definition": "The energy of the products apart less that of the reactants apart. It's negative where the step releases energy. The surface after was relaxed from this path's end, and may not be in its lowest form.", "eV": {"r²SCAN+rVV10": -1.46, "CCSD(T) on a cluster": -1.35, "HSE06-D3(BJ)": -1.29, "rev-vdW-DF2": -1.35, "RPBE": -1.08, "ωB97M-V on a cluster": -1.37}, "agreement": "The slab's 3 methods with dispersion agree on the sign, and span 0.17 eV, or 12% of r²SCAN+rVV10's value. RPBE, without dispersion, has the same sign as r²SCAN+rVV10.", "zero_point_term_to_add_eV": {"r²SCAN+rVV10": -0.11}}, {"quantity": "reaction energy before anything leaves", "definition": "The energy of the path's end less that of the reactants apart.", "eV": {"r²SCAN+rVV10": -1.52, "CCSD(T) on a cluster": -1.43, "HSE06-D3(BJ)": -1.38, "rev-vdW-DF2": -1.42, "RPBE": -1.08, "ωB97M-V on a cluster": -1.45}, "agreement": "The slab's 3 methods with dispersion agree on the sign, and span 0.14 eV, or 9% of r²SCAN+rVV10's value. RPBE, without dispersion, has the same sign as r²SCAN+rVV10.", "zero_point_term_to_add_eV": {"r²SCAN+rVV10": -0.05}}, {"quantity": "desorption energy of what leaves", "definition": "The energy of the products apart less that of the path's end. It includes the surface's relaxation afterwards, and no barrier to it was searched for.", "eV": {"r²SCAN+rVV10": 0.07, "CCSD(T) on a cluster": 0.08, "HSE06-D3(BJ)": 0.09, "rev-vdW-DF2": 0.07, "RPBE": 0.0, "ωB97M-V on a cluster": 0.08}, "agreement": "The slab's 3 methods with dispersion agree on the sign, and span 0.02 eV.", "zero_point_term_to_add_eV": {"r²SCAN+rVV10": -0.06}}], "rate_constants": {"about": "log₁₀ of rates in s⁻¹ over one saddle at one site, by harmonic transition-state theory. Each takes its method's energies, and r²SCAN+rVV10's quantum vibrations of the atoms that the zero-point terms cover, with those under 50 cm⁻¹ raised to that. The spread is that of the methods with dispersion. It isn't the whole error, since tunnelling, other paths, anharmonic motion and the other atoms' entropy are left out. None is given where a barrier is too low for the theory, or from a molecule that the method binds by under 3kT. They haven't been checked against measurements, and aren't rates of growth or etching.", "tables": [{"of": "From the gas over the saddle. It's for a free site and an ideal gas at 1 Torr, and holds while adsorbed molecules mostly desorb again. None is given where they would mostly fill the site.", "rates": [{"celsius": 100, "log10_per_second": {"r²SCAN+rVV10": -9.0, "CCSD(T) on a cluster": -14.2, "HSE06-D3(BJ)": -11.0, "rev-vdW-DF2": -9.9, "RPBE": -17.6, "ωB97M-V on a cluster": -12.8}, "spread_in_decades": 5.2}, {"celsius": 200, "log10_per_second": {"r²SCAN+rVV10": -7.1, "CCSD(T) on a cluster": -11.3, "HSE06-D3(BJ)": -8.7, "rev-vdW-DF2": -7.8, "RPBE": -13.9, "ωB97M-V on a cluster": -10.2}, "spread_in_decades": 4.2}, {"celsius": 300, "log10_per_second": {"r²SCAN+rVV10": -5.9, "CCSD(T) on a cluster": -9.3, "HSE06-D3(BJ)": -7.2, "rev-vdW-DF2": -6.5, "RPBE": -11.5, "ωB97M-V on a cluster": -8.4}, "spread_in_decades": 3.4}, {"celsius": 400, "log10_per_second": {"r²SCAN+rVV10": -5.1, "CCSD(T) on a cluster": -8.0, "HSE06-D3(BJ)": -6.2, "rev-vdW-DF2": -5.5, "RPBE": -9.8, "ωB97M-V on a cluster": -7.2}, "spread_in_decades": 2.9}]}, {"of": "From the adsorbed complex over the saddle. The molecule can desorb instead, so this doesn't rank gases by how readily they react.", "rates": [{"celsius": 100, "log10_per_second": {"r²SCAN+rVV10": -7.6, "CCSD(T) on a cluster": -11.7, "HSE06-D3(BJ)": -8.8, "rev-vdW-DF2": -7.7, "RPBE": -10.2, "ωB97M-V on a cluster": -10.5}, "spread_in_decades": 4.1}, {"celsius": 200, "log10_per_second": {"r²SCAN+rVV10": -3.9, "CCSD(T) on a cluster": -7.2, "HSE06-D3(BJ)": -4.9, "rev-vdW-DF2": -4.0, "RPBE": -6.0, "ωB97M-V on a cluster": -6.2}, "spread_in_decades": 3.3}, {"celsius": 300, "log10_per_second": {"r²SCAN+rVV10": -1.6, "CCSD(T) on a cluster": -4.2, "HSE06-D3(BJ)": -2.3, "rev-vdW-DF2": -1.6, "RPBE": -3.3, "ωB97M-V on a cluster": -3.5}, "spread_in_decades": 2.6}, {"celsius": 400, "log10_per_second": {"r²SCAN+rVV10": 0.1, "CCSD(T) on a cluster": -2.2, "HSE06-D3(BJ)": -0.6, "rev-vdW-DF2": 0.0, "RPBE": null, "ωB97M-V on a cluster": -1.5}, "spread_in_decades": 2.3}]}]}, "notes": ["A separate search over sites and conformers found no product of this equation alone that lies more than 0.05 eV below this path's.", "HSE06-D3(BJ)'s exact exchange is on VASP's coarser grid (PRECFOCK = Fast). "], "states": {"about": "All of these are r²SCAN+rVV10's, unless a key names another method. An atom's number is its place in the cell, and a bonded neighbour is any atom within about 1.3 times the sum of the covalent radii, which at a saddle can be a mere contact. Energies count from the surface before the step, with any arriving gas far away. An imaginary wavenumber is from DFT's curvature along a direction that the optimiser's model gave, so its size is roughly a lower limit. Stiff vibrations are the harmonic ones above 1300 cm⁻¹, of the atoms around the reacting bonds alone. A slab's gap and edges are those of the whole thin slab at its k-points, surface states and underside included, so they aren't the material's own. Where a molecule has no bound empty level, its LUMO is a state of its box. The dipole is the whole cell's, and is positive where its positive end is on top. Bader's charges are from VASP's smooth valence density, in basins that critic2 found, and in tests lay up to 0.23 e from those of our DFT code (about 6% of Si's, and 10% of H's). ", "in_order": [{"state": "the surface before the step", "is": "a minimum", "lengths_Å": {"H109–H113": 2.77, "O106–H109": 0.96, "Si112–H113": 1.49}, "bonded_neighbours_Å": {"O106": "H109 0.96, Si82 1.63", "H109": "O106 0.96", "Si112": "H113 1.49, O98 1.66, C118 1.85, C114 1.86", "H113": "Si112 1.49"}, "bader_charges_e": {"O106": -1.46, "H109": 0.66, "Si112": 2.86, "H113": -0.67}, "gap_eV": {"r²SCAN+rVV10": 6.19, "HSE06-D3(BJ)": 7.05}, "band_edges_from_the_vacuum_eV": {"r²SCAN+rVV10": {"highest_filled": -7.6, "lowest_empty": -1.4}, "HSE06-D3(BJ)": {"highest_filled": -8.27, "lowest_empty": -1.22}}, "dipole_e_Å": 0.05}, {"state": "the arriving gas", "is": "a molecule of H₂O", "lengths_Å": {"O122–H123": 0.96}, "stiff_vibrations_per_cm": [1629, 3778, 3882], "bonded_neighbours_Å": {"O122": "H123 0.96, H124 0.96", "H123": "O122 0.96"}, "bader_charges_e": {"O122": -1.25, "H123": 0.62}, "homo_lumo_gap_eV": {"r²SCAN+rVV10": 7.19, "HSE06-D3(BJ)": 7.95}}, {"state": "the adsorbed complex", "is": "a minimum off the path, the lowest that was found with the gas whole, which may lie at another site", "energy_eV": -0.71, "lengths_Å": {"O122–H123": 0.96, "O122–H109": 1.69, "H124–O105": 1.99}, "bonded_neighbours_Å": {"O105": "H102 0.97, Si81 1.63", "H109": "O106 0.99", "O122": "H123 0.96, H124 0.97", "H123": "O122 0.96", "H124": "O122 0.97"}, "bader_charges_e": {"O105": -1.49, "H109": 0.72, "O122": -1.29, "H123": 0.65, "H124": 0.66, "sum over the atoms from the gas": 0.02}, "gap_eV": {"r²SCAN+rVV10": 6.08, "HSE06-D3(BJ)": 6.9}, "dipole_e_Å": 0.13}, {"state": "the path's start", "is": "a minimum", "energy_eV": -0.33, "lengths_Å": {"Si112–O122": 3.44, "H123–O106": 2.03, "H109–H113": 2.73, "O122–H123": 0.97, "O106–H109": 0.96, "Si112–H113": 1.48}}, {"state": "the saddle", "is": "a saddle", "energy_eV": 0.72, "lengths_Å": {"Si112–O122": 1.8, "H123–O106": 1.52, "H109–H113": 1.09, "O122–H123": 1.03, "O106–H109": 1.13, "Si112–H113": 1.86}, "angles_deg": {"H123–O122–Si112": 116, "H113–Si112–O122": 81, "O122–H123–O106": 157, "H109–O106–H123": 77, "O106–H109–H113": 163, "Si112–H113–H109": 122}, "imaginary_wavenumber_per_cm": 478, "bonded_neighbours_Å": {"O106": "H109 1.13, Si82 1.61", "H109": "O106 1.13", "Si112": "O98 1.64, O122 1.80, H113 1.86, C114 1.87, C118 1.89", "H113": "Si112 1.86", "O122": "H124 0.99, H123 1.03, Si112 1.80", "H123": "O122 1.03"}, "bader_charges_e": {"O106": -1.46, "H109": 0.51, "Si112": 2.96, "H113": -0.55, "O122": -1.45, "H123": 0.7}, "gap_eV": {"r²SCAN+rVV10": 4.86, "HSE06-D3(BJ)": 5.56}, "dipole_e_Å": 0.13}, {"state": "the path's end", "is": "a minimum", "energy_eV": -1.52, "lengths_Å": {"Si112–O122": 1.66, "H123–O106": 0.98, "H109–H113": 0.75, "O122–H123": 1.79, "O106–H109": 2.66, "Si112–H113": 5.5}, "bonded_neighbours_Å": {"O106": "H123 0.98, Si82 1.62", "H109": "H113 0.75", "Si112": "O98 1.64, O122 1.66, C114 1.84, C118 1.85", "H113": "H109 0.75", "O122": "H124 0.97, Si112 1.66", "H123": "O106 0.98"}, "bader_charges_e": {"O106": -1.49, "H109": 0.04, "Si112": 3.01, "H113": -0.04, "O122": -1.47, "H123": 0.67}, "gap_eV": {"r²SCAN+rVV10": 6.19, "HSE06-D3(BJ)": 7.05}, "dipole_e_Å": 0.14}, {"state": "the surface after the step", "is": "a minimum", "lengths_Å": {"Si112–O122": 1.66, "H123–O106": 0.98, "O122–H123": 1.8}, "bonded_neighbours_Å": {"O106": "H123 0.98, Si82 1.62", "Si112": "O98 1.64, O122 1.66, C114 1.84, C118 1.85", "O122": "H124 0.97, Si112 1.66", "H123": "O106 0.98"}, "bader_charges_e": {"O106": -1.51, "Si112": 3.01, "O122": -1.48, "H123": 0.7}, "gap_eV": {"r²SCAN+rVV10": 6.14, "HSE06-D3(BJ)": 7.0}, "band_edges_from_the_vacuum_eV": {"r²SCAN+rVV10": {"highest_filled": -7.53, "lowest_empty": -1.38}, "HSE06-D3(BJ)": {"highest_filled": -8.21, "lowest_empty": -1.21}}, "dipole_e_Å": 0.09}, {"state": "the leaving gas", "is": "a molecule of H₂", "lengths_Å": {"H109–H113": 0.74}, "stiff_vibrations_per_cm": [4380], "bonded_neighbours_Å": {"H109": "H113 0.74", "H113": "H109 0.74"}, "bader_charges_e": {"H109": 0.02, "H113": -0.02}, "homo_lumo_gap_eV": {"r²SCAN+rVV10": 10.86, "HSE06-D3(BJ)": 11.46}}]}, "structures": {"about": "Positions in Å of the reacting groups and the atoms that hold them, with the vacuum along +z. The slab is periodic in its plane, so two bonded atoms may be printed a cell apart. The minima and saddles are r²SCAN+rVV10's.", "the path's start": "Si82 3.44 2.76 12.80; O98 3.30 -1.46 13.85; O106 3.34 2.13 14.30; H109 2.74 1.39 14.44; Si112 2.97 -1.96 15.41; H113 2.50 -0.74 16.12; C114 1.61 -3.23 15.36; C118 4.50 -2.68 16.17; O122 5.23 0.58 15.94; H123 4.82 1.24 15.37; H124 5.88 0.13 15.38", "the saddle": "Si82 3.47 2.78 12.82; O98 2.91 -1.61 13.84; O106 3.42 2.11 14.29; H109 2.68 1.29 14.53; Si112 3.24 -1.11 15.37; H113 2.23 0.36 14.88; C114 1.96 -1.13 16.72; C118 4.42 -2.48 15.92; O122 4.54 0.13 15.34; H123 4.31 1.03 14.88; H124 5.42 -0.23 15.04", "the path's end": "Si82 3.39 2.75 12.81; O98 3.13 -1.49 13.82; O106 3.06 2.11 14.25; H109 1.42 3.45 15.86; Si112 3.51 -1.22 15.40; H113 0.79 3.48 16.26; C114 1.97 -0.72 16.28; C118 4.32 -2.74 16.08; O122 4.52 0.09 15.44; H123 3.69 1.48 14.68; H124 5.42 -0.11 15.14"}, "run_times": ["search for the lowest product with the learned potential PET-MAD and D3(BJ), 2 runs (123 to 124 atoms): 444 to 875 s each on 16 vCPUs (AMD EPYC, Intel Xeon).", "first guesses at the step's saddles with the learned potential PET-MAD and D3(BJ), 2 runs (123 to 124 atoms): 460 to 767 s each on 16 vCPUs (AMD EPYC).", "relaxations with a learned potential, and not DFT, 3 runs (121 to 124 atoms): 17 to 46 s each on one shared H100.", "checks of the proposed structures with the learned potential PET-MAD and D3(BJ), 3 runs (123 to 124 atoms): 45 to 194 s each on 8 vCPUs (AMD EPYC, Intel Xeon).", "search for the step's paths with the learned potential PET-MAD and D3(BJ) (124 atoms): 3,834 s on 16 vCPUs (AMD EPYC).", "searches for saddles and their ends with a learned potential, and not DFT, 3 runs (124 atoms): 16 to 166 s each on one shared H100.", "single points of a molecule or a capped cluster in HSE06-D3(BJ), ωB97M-V, r²SCAN+rVV10, in a triple-zeta basis, in PySCF, 7 runs (2 to 21 atoms): 5 to 142 s each on 8 vCPUs (AMD EPYC).", "CCSD(T) of a molecule or a capped cluster in a triple-zeta basis, with MP2 in a quadruple-zeta one, in PySCF, 3 runs (2 to 18 atoms): 4 to 241 s each on 8 vCPUs (AMD EPYC).", "CCSD(T) of a molecule or a capped cluster in a triple-zeta basis, with MP2 in a quadruple-zeta one, in PySCF, 4 runs (19 to 21 atoms): 238 to 471 s each on 16 vCPUs (AMD EPYC)."]}